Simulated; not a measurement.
{"material": "amorphous Sn₃₈Zn₃₃Ga₂₉ oxide", "family": "amorphous oxide semiconductors", "design": {"base": "Zn", "second": "Ga", "second_percent": 29, "third": "Sn", "third_percent": 38, "fourth": null, "fourth_percent": 0}, "nominal_atomic_percent": {"Ga": 11.49, "O": 60.4, "Sn": 15.05, "Zn": 13.07}, "method": "One cell of this glass, which learned potentials quenched from the melt and DFT then relaxed. One cell's values scatter about the glass's. Springs kept the hot anions from pairing. So fast a quench leaves more disorder than a real glass has, and the composition may really crystallise or unmix. VASP then calculated the cells in r²SCAN+rVV10 at one k-point, without spin. A cell counts as relaxed if no force is over 0.15 eV/Å. A learned potential proposes how the ions follow a strain or a field, and directions in which it slides are pinned. That can leave one cell's modulus a fifth too high. The moduli are Voigt's averages, an upper bound. Neighbours are counted within 1.32 times the cation's usual distance to its three nearest anions, and their means are over the cations. The mean bond length averages each kind of bond's median. The formation energy is from the elements' crystals and molecules, whose runs had their own cutoff and k-meshes, with no correction. The electrons' responses are plain r²SCAN's. The spectrum is of independent electrons on a finer mesh, with the empty bands raised by HSE06's shift. Tauc's line is fitted where α is 30,000 to 200,000 per cm, and no gap is given where it ends well below the cells' lowest transitions. The index is at 633 nm, from ε∞ in a finite field, with that spectrum's dispersion.", "check_against_measurements": {"summary": "Against measurements on dense films and bulk glasses of oxides and oxynitrides, this method's mean error, and its root-mean-square error in a change, were: density 1% low and 5% (45 cases); Young's modulus 18% low and 21% (29 cases); index 1% high and 3% (34 cases); dielectric constant κ 3% low and 37% (76 cases); Tauc gap 13% low and 23% (31 cases, and 1 with no value). Over amorphous materials of all sorts, they were 1% high and 2% for 50 bond lengths, and 1% high and 13% for 53 coordination numbers. No formation energy or thermal conductivity was compared.", "properties": {"density": {"bar": "met", "least_change_taken_as_resolved": "12%"}, "Young's modulus": {"bar": "missed, with an error in a change of 21% (23% among films), against a bar of 11% and 64% for predicting no change", "least_change_taken_as_resolved": "26%"}, "refractive index": {"bar": "missed, with an error in a change of 4.1% among films, against a bar of 3.5% and 19% for predicting no change", "least_change_taken_as_resolved": "7%"}, "dielectric constant κ": {"bar": "missed, with an error in a change of 37% (45% among films), against a bar of 15% and 90% for predicting no change", "least_change_taken_as_resolved": "57%"}, "mean bond length": {"bar": "missed, with an error in a change of 2.7% among films, against a bar of 2% and 22% for predicting no change", "least_change_taken_as_resolved": "4%"}, "mean coordination number": {"bar": "missed, with an error in a change of 13% (15% among films), against a bar of 10% and 69% for predicting no change", "least_change_taken_as_resolved": "17%"}}}, "atoms_in_the_cell": {"Ga": 12, "O": 61, "Sn": 15, "Zn": 13}, "density_g_per_cm3": 6.013, "youngs_modulus_gpa": 128.249, "mean_coordination": 5.075, "mean_bond_length_angstrom": 2.012, "formation_energy_ev_per_atom": -1.781, "bulk_modulus_gpa": 111.845, "shear_modulus_gpa": 48.992, "failures": [], "structure_from_the_learned_potential": {"cubic_cell_side_angstrom": 10.705, "positions_angstrom": {"Ga": [[9.365, 5.288, 0.024], [0.857, 7.375, 0.64], [7.375, 4.599, 8.898], [1.632, 5.453, 3.228], [1.502, 1.717, 2.825], [10.461, 10.14, 1.302], [10.096, 0.59, 4.352], [2.651, 7.205, 8.73], [4.725, 6.497, 2.712], [5.383, 6.705, 7.813], [10.704, 4.319, 8.364], [2.729, 4.652, 7.548]], "O": [[6.029, 0.455, 1.579], [5.824, 5.509, 9.137], [1.745, 8.249, 9.987], [3.739, 6.255, 7.018], [8.86, 0.95, 7.055], [6.88, 1.944, 5.313], [3.051, 2.862, 0.016], [7.119, 9.21, 6.233], [2.794, 5.451, 9.383], [7.953, 7.277, 3.976], [7.736, 2.746, 2.467], [2.965, 9.432, 4.513], [7.714, 4.392, 0.04], [7.177, 3.307, 7.595], [2.504, 3.889, 5.789], [1.001, 5.579, 7.45], [8.364, 10.526, 3.858], [9.715, 7.514, 6.271], [9.468, 2.271, 4.492], [0.727, 10.57, 8.087], [1.513, 5.867, 1.423], [5.701, 2.664, 0.009], [8.7, 1.656, 9.935], [0.367, 0.16, 2.848], [8.274, 4.531, 4.955], [0.482, 8.553, 1.956], [5.384, 10.473, 4.125], [4.219, 1.941, 5.219], [1.633, 7.105, 4.512], [10.324, 3.164, 6.919], [1.645, 3.07, 8.286], [9.228, 5.388, 1.921], [0.066, 4.086, 10.271], [10.656, 2.697, 2.081], [5.348, 4.335, 5.37], [4.407, 9.012, 6.801], [4.857, 5.33, 0.992], [3.722, 0.276, 9.939], [3.45, 5.487, 3.553], [9.123, 9.268, 8.463], [10.455, 9.667, 5.246], [7.134, 7.369, 0.461], [4.412, 8.033, 1.769], [0.174, 4.906, 4.169], [2.302, 3.369, 2.92], [3.021, 0.62, 2.194], [4.235, 3.425, 8.044], [6.421, 5.509, 2.925], [5.075, 7.205, 4.527], [9.853, 7.131, 10.556], [5.093, 2.757, 2.701], [1.932, 8.115, 7.209], [1.197, 1.326, 4.752], [6.748, 9.866, 9.418], [9.074, 5.226, 8.724], [4.491, 7.812, 9.13], [8.719, 9.891, 0.818], [2.859, 0.88, 7.104], [6.861, 6.479, 6.833], [0.506, 0.501, 0.02], [5.551, 0.735, 7.387]], "Sn": [[7.363, 10.526, 7.605], [4.29, 1.543, 0.969], [5.468, 2.718, 6.651], [1.494, 2.245, 6.435], [6.694, 5.871, 4.973], [8.553, 8.782, 5.024], [8.528, 2.823, 6.148], [3.34, 7.659, 5.566], [4.139, 10.693, 5.752], [8.344, 8.52, 10.152], [3.842, 3.609, 4.155], [9.417, 3.858, 3.228], [0.112, 8.908, 7.213], [6.353, 3.954, 1.486], [6.716, 1.127, 3.448]], "Zn": [[4.717, 9.755, 8.772], [10.132, 2.302, 0.323], [7.878, 6.775, 2.139], [9.918, 0.673, 8.885], [1.196, 8.964, 3.736], [1.878, 10.233, 9.752], [4.207, 9.665, 2.769], [0.205, 6.046, 5.734], [3.159, 1.894, 8.883], [7.348, 0.755, 0.2], [1.905, 4.363, 0.267], [4.456, 4.278, 9.949], [5.208, 7.128, 0.124]]}}, "structure_relaxed_by_dft": {"cubic_cell_side_angstrom": 10.706, "positions_angstrom": {"Ga": [[9.357, 5.29, 0.02], [0.84, 7.377, 0.636], [7.368, 4.638, 8.868], [1.627, 5.465, 3.233], [1.502, 1.709, 2.826], [10.443, 10.136, 1.307], [10.102, 0.581, 4.367], [2.636, 7.21, 8.721], [4.728, 6.478, 2.702], [5.378, 6.758, 7.797], [0.008, 4.318, 8.367], [2.737, 4.649, 7.541]], "O": [[6.008, 0.419, 1.597], [5.813, 5.554, 9.136], [1.702, 8.265, 9.962], [3.742, 6.255, 7.004], [8.869, 0.948, 7.034], [6.888, 1.945, 5.305], [3.1, 2.885, 0.02], [7.132, 9.186, 6.28], [2.791, 5.453, 9.383], [7.952, 7.278, 3.981], [7.739, 2.724, 2.461], [2.975, 9.432, 4.513], [7.692, 4.406, 0.025], [7.173, 3.311, 7.587], [2.505, 3.854, 5.79], [1.011, 5.586, 7.451], [8.364, 10.507, 3.873], [9.709, 7.508, 6.297], [9.466, 2.264, 4.492], [0.741, 10.608, 8.049], [1.523, 5.875, 1.421], [5.755, 2.598, 0.015], [8.689, 1.675, 9.907], [0.366, 0.152, 2.854], [8.27, 4.522, 4.949], [0.458, 8.541, 1.969], [5.406, 10.455, 4.143], [4.231, 1.925, 5.198], [1.629, 7.103, 4.507], [10.329, 3.157, 6.922], [1.659, 3.067, 8.297], [9.22, 5.375, 1.926], [0.069, 4.089, 10.278], [10.655, 2.691, 2.08], [5.348, 4.328, 5.357], [4.429, 8.993, 6.798], [4.849, 5.303, 0.993], [3.712, 0.283, 9.957], [3.451, 5.486, 3.576], [9.148, 9.295, 8.496], [10.461, 9.662, 5.265], [7.112, 7.387, 0.474], [4.394, 8.014, 1.759], [0.168, 4.899, 4.175], [2.296, 3.372, 2.907], [3.028, 0.618, 2.214], [4.256, 3.435, 8.042], [6.429, 5.498, 2.918], [5.085, 7.2, 4.523], [9.821, 7.147, 10.576], [5.086, 2.76, 2.69], [1.933, 8.122, 7.19], [1.205, 1.315, 4.761], [6.736, 9.874, 9.417], [9.085, 5.241, 8.715], [4.469, 7.834, 9.133], [8.691, 9.924, 0.833], [2.896, 0.882, 7.11], [6.872, 6.441, 6.84], [0.49, 0.505, 0.016], [5.56, 0.739, 7.381]], "Sn": [[7.371, 10.544, 7.617], [4.291, 1.539, 0.986], [5.468, 2.716, 6.634], [1.49, 2.214, 6.458], [6.694, 5.862, 4.968], [8.555, 8.77, 5.047], [8.531, 2.826, 6.149], [3.342, 7.654, 5.549], [4.152, 10.68, 5.752], [8.315, 8.553, 10.172], [3.834, 3.595, 4.15], [9.418, 3.85, 3.23], [0.112, 8.914, 7.226], [6.361, 3.94, 1.486], [6.734, 1.1, 3.449]], "Zn": [[4.713, 9.777, 8.78], [10.117, 2.302, 0.32], [7.884, 6.783, 2.136], [9.926, 0.678, 8.887], [1.207, 8.977, 3.73], [1.869, 10.252, 9.741], [4.255, 9.653, 2.755], [0.207, 6.051, 5.735], [3.188, 1.904, 8.889], [7.286, 0.848, 0.179], [1.912, 4.355, 0.285], [4.462, 4.301, 9.934], [5.195, 7.113, 0.11]]}}, "run_times": ["melt and quench on the learned potential PET-MAD-S 1.6 (with VASP's single points, to correct its pressure), 6 runs (96 to 101 atoms): 2,169 to 4,020 s each on 16 vCPUs (AMD EPYC, Intel Xeon).", "r²SCAN+rVV10 relaxation in VASP, 6 runs (96 to 101 atoms): 707 to 2,436 s each on 16 vCPUs (AMD EPYC, Intel Xeon).", "r²SCAN response to a field in VASP, 4 runs (96 to 101 atoms): 2,320 to 3,865 s each on 16 vCPUs (AMD EPYC).", "r²SCAN+rVV10 force constants in VASP, 4 runs (96 to 101 atoms): 1,284 to 2,261 s each on 16 vCPUs (AMD EPYC).", "r²SCAN+rVV10 elastic constants in VASP, 6 runs (96 to 101 atoms): 2,396 to 5,387 s each on 16 vCPUs (AMD EPYC, Intel Xeon).", "HSE06 levels in VASP, 4 runs (96 to 101 atoms): 330 to 489 s each on 16 vCPUs (AMD EPYC, Intel Xeon).", "r²SCAN optical spectrum in VASP, 4 runs (96 to 101 atoms): 2,006 to 2,252 s each on 16 vCPUs (AMD EPYC, Intel Xeon)."]}